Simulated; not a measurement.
{"formula": "KCd(CO3)F", "space_group": "P-6c2", "property": "Pockels effect", "method": {"name": "r²SCAN perturbation theory for χ⁽²⁾, the Raman tensors, the Born charges and the vibrations at Γ, in a clamped cell at 0 K and at low optical frequency", "program": "The DFT code, with our own scripts for combining those by Veithen, Gonze and Ghosez's formula", "known_error": "In our tests on ten bulk crystals with gaps over 1.5 eV in r²SCAN, a main entry was typically 16% from the measured one and 0.6 to 1.3 times it, but three or four times off against films of AlN and GaN, and other entries were rougher."}, "notes": ["r is in Voigt's notation, with x along a and z along c. Symmetry gives the entries that aren't listed, and all change sign in the inverted crystal.", "Each largest value is over all polarisations of the light and directions of the field. The field's sense, which isn't given, is the one that makes r positive, and its parts' signs follow that.", "A field E changes the refractive index n by −n³rE/2.", "The remaining notes are on the crystal's structure and ground state.", "The gap in r²SCAN is typically 20 to 30% too narrow, by our tests."], "caution": "The crystal's structure or ground state is in some doubt; see the notes after the results.", "values": {"largest_r_pm_per_V": 3.32, "largest_n3r_pm_per_V": 14.4, "largest_n3r_over_the_permittivity_along_the_field_pm_per_V": 1.64, "of_the_largest_r": {"light_polarised": "along a", "field": "at θ = 90° from z and φ = 90° from x", "electrons_part_pm_per_V": 1.63, "ions_part_pm_per_V": 1.69, "clamped_permittivity_along_the_field": 8.76, "vibrations_that_give_most": [{"frequency_cm-1": 106, "part_pm_per_V": 1.14, "kinetic_energy": "60% on F and 40% on K"}, {"frequency_cm-1": 221, "part_pm_per_V": 0.29, "kinetic_energy": "57% on O, 26% on Cd and 14% on C"}, {"frequency_cm-1": 122, "part_pm_per_V": 0.2, "kinetic_energy": "42% on K, 31% on F and 25% on Cd"}]}, "r_pm_per_V": {"r22": -3.32}, "electrons_parts_pm_per_V": {"r22": -1.63}, "ions_parts_pm_per_V": {"r22": -1.69}, "refractive_indices_for_light_polarised": {"across c": 1.629, "along c": 1.5}}, "structure": {"cell": {"a": 5.124, "c": 8.9}, "sites": [["K", "2a", 0, 0, 0], ["Cd", "2d", "1/3", "2/3", 0.25], ["C", "2f", "2/3", "1/3", 0.25], ["O", "6k", 0.3858, 0.1308, 0.25], ["F", "2c", "1/3", "2/3", 0]], "relaxed_in": "r²SCAN", "starting_structure": "a measured one from the Crystallography Open Database"}, "ground_state": {"method": "r²SCAN", "program": "dft", "energy_above_hull_meV_per_atom": 0, "magnetic_order": "none"}, "notes_on_the_results": {"notes": ["The electrons' response keeps r²SCAN's own gap, which is about 3.7 eV on its k-mesh, though a mesh can miss the band edges. The cell is clamped, as above its acoustic resonances, so the part that a piezoelectric strain adds is left out.", "The product n³r is largest for about the same light and field as r.", "The ratio of n³r to the clamped permittivity along the field is largest for about the same light and field as r.", "The remaining notes are on the crystal's structure and ground state.", "Learned potentials relaxed some other structures of this formula and put them higher, and DFT didn't calculate them, so one may still be lower."]}, "run_times": {"this_property": ["r²SCAN DFPT Raman tensors and χ⁽²⁾ with their ground state (14 atoms, 18 k-points, 75-point k-mesh for the density and further k-points of its own for the field's response): 23 s on 16 vCPUs (AMD EPYC).", "r²SCAN DFPT Γ-point phonons, permittivity and Born charges with their ground state (14 atoms, 75 k-points, further k-points of its own for the field's response): 28 s on 16 vCPUs (AMD EPYC).", "Together these used 14 vCPU-minutes."]}}